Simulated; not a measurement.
{"material": "rutile TiO₂ with 1 Be for Ti and 1 W for Ti in 16 formula units, in the lowest arrangement found, stress-free", "wanted": "its permittivity, soft modes and gap, as a capacitor's dielectric", "series": ["rutile TiO₂ with 1 Be for Ti in 16 formula units, made neutral, in the lowest arrangement found, stress-free: what makes it neutral changes", "rutile TiO₂ with n times 1 Be for Ti and 1 W for Ti, in the lowest arrangement found, stress-free: the share changes", "rutile TiO₂ with 1 M for Ti and 1 W for Ti in 16 formula units, in the lowest arrangement found, stress-free: M changes"], "method": "Plane-wave PAW DFT in VASP 6.6.1 (a patched build, r10), at 0 K and without spin, in a neutral periodic cell, Ti₁₄BeWO₃₂. It has a cutoff of 600 eV, mostly the GW potentials, a correction for Pulay stress, and 8 k-points, moved a quarter of a step off Γ. The learned potential PET-MAD relaxed all 6 distinct arrangements of the added and missing atoms. It then searched for distortions from 190 shaken starts, and PBEsol relaxed its lowest minimum. The arrangements had two searches, of which the second and longer favoured symmetric ones, and replaced the first only if PBEsol put it 3 meV per formula unit lower. Each functional relaxed the atoms and the lattice itself, and went on downhill wherever a vibration at Γ was unstable, alone or with a strain, whose stiffness was taken from the learned potential. So only distortions with this cell's period were tried. Force constants are by central differences: along all 141 directions in PBEsol, and along the soft and polar ones (18 in r²SCAN+rVV10 and 18 in the LDA) in the others, with PBEsol's between the rest. Optical permittivities and Born charges are by perturbation theory, which VASP doesn't have for meta-GGAs. So each permittivity that is labelled r²SCAN+rVV10 has that functional's structure and forces, but PBEsol's optical part and Born charges on that structure. For fields of 1 MV/cm, the atoms are relaxed at fixed strain under the field's forces on their zero-field Born charges, with the symmetry that the field leaves. Gaps are on a finer mesh through Γ. A hybrid's is for the r²SCAN+rVV10 structure, as PBEsol's gap there plus the hybrid's change from it on a coarse mesh. The dielectric-dependent hybrid is PBE0 with its share of exact exchange set to 1 over PBEsol's mean optical permittivity there.", "definitions": "Permittivities are relative and at fixed strain, for one domain with classical ions at 0 K, and have no part from moving walls, hopping defects or carriers. a, b and c are the conventional axes of the ideal rutile structure, as this cell deforms them. Where it shears them, values along a, b and c are along the three perpendicular directions that lie nearest to them. A mean is a third of the trace. A numerical range is for every force constant being 0.1 eV/Å² stiffer or softer, and a permittivity is given as over a value where a direction that carries a dipole is too flat to resolve. The permittivity between two fields is the change in electric displacement over the change in field, each applied to the relaxed cell. An axis's soft mode is the lowest transverse vibration that gives at least a tenth of the ions' permittivity along it, or else the one that gives most. Where several give about a tenth, a slight change in the forces can change which that is. A negative frequency is an imaginary one. A polar distortion is one that allows a polarisation which the ions on their ideal sites wouldn't, and may be only a dopant's off-centring. Shifts are from the nearest ideal sites, less the anions' mean shift. Their polarisation has no part from the electrons, and includes that of the atoms that move around a dopant or vacancy, which isn't ferroelectricity. Space groups hold within 0.012 Å, and coordinations are Hoppe's effective ones. A cell's framework is the bonds of the cations on Ti's sites, up to 1.3 times each one's mean length. The cell counts as its phase while it keeps most of the ideal framework's bonds, gains few others, and keeps roughly its shape, so it may be tilted, distorted, or rebuilt around a dopant.", "known_errors": ["Against measurements, where the first method is judged by marks that were set beforehand. In these checks alone, a cell with any polar distortion counts as having a 1/ε of 0, since none of the measured crystals is ferroelectric.", "1/ε of rutile, anatase, SnO₂ and GeO₂ at room temperature, in r²SCAN+rVV10, PBEsol and the LDA: 7 values are off by a mean 27%, 31% and 21%, or with signs −23%, −31% and −19% (mark 20%). That misses.", "1/ε of rutile, titanates and BaZrO₃ under 50 K, in r²SCAN+rVV10, PBEsol and the LDA: 6 values are off by a mean 32%, 49% and 31%, or with signs −27%, −49% and −2.7% (mark 20%). That misses.", "1/ε between undoped oxides or their axes, in r²SCAN+rVV10, PBEsol and the LDA: 20 changes are off by 23%, 24% and 26% of their mean size (mark 50%); the sign is right in 20, 20 and 20 of 20 (mark 80%). That passes. Scored again afterwards, with each polar cell's own permittivity: 20 changes are off by 24%, 26% and 26% of their mean size; the sign is right in 20, 19 and 20 of 20.", "1/ε with doping or alloying, in rutile, perovskites and MgO, where Al in rutile has only a sign, in r²SCAN+rVV10, PBEsol and the LDA: 7 changes are off by 132%, 122% and 136% of their mean size (mark 50%); the sign is right in 8, 5 and 7 of 10 (mark 80%). That misses. Scored again afterwards, with each polar cell's own permittivity: 7 changes are off by 62%, 72% and 63% of their mean size; the sign is right in 8, 6 and 7 of 10.", "SrTiO₃'s permittivity between ±1 MV/cm at room temperature, from a fit that is probably extrapolated, and which of two directions in rutile a field lowers more, in r²SCAN+rVV10, PBEsol and the LDA: 1 value is off by 39%, 54% and 17%, or with signs 39%, 54% and 17% (mark 30%); the sign is right in 1, 1 and 1 of 1 (mark 100%). That misses.", "Undoped oxides' soft modes at room temperature, in r²SCAN+rVV10, PBEsol and the LDA: 11 values are off by a mean 17%, 27% and 15%, or with signs −14%, −27% and −9% (mark 15%). That misses.", "Undoped oxides' lattice constants at room temperature, in r²SCAN+rVV10, PBEsol and the LDA: 12 values are off by a mean 0.2%, 0.3% and 1.2%, or with signs −0.2%, −0.3% and −1.2% (mark 0.5%). That passes.", "Undoped oxides' optical permittivity, which for the first method is PBEsol's on its structure, in r²SCAN+rVV10, PBEsol and the LDA: 7 values are off by a mean 15%, 16% and 15%, or with signs 15%, 16% and 15% (mark 10%). That misses.", "Undoped oxides' gaps, mostly optical ones, in HSE06, the dielectric-dependent hybrid, r²SCAN+rVV10, PBEsol and the LDA: 18 values are off by a mean 8%, 6%, 29%, 42% and 40%, or with signs −2.6%, 3.0%, −29%, −42% and −40% (mark 10%); 11 changes are off by 38%, 20%, 38%, 48% and 43% of their mean size (mark 50%); the sign is right in 10, 11, 10, 9 and 10 of 11 (mark 80%). That passes.", "Undoped rutile TiO₂ is much too soft here. Its permittivity in r²SCAN+rVV10 is about 270 along a and 440 along c, against a measured 90 and 167 at room temperature, and 115 and 251 at 4 K (Samara and Peercy). So it probably turns polar too readily with strain or dopants. In PBEsol even the stress-free crystal distorts, by its vibration at (½, ½, ¼), which the real one doesn't.", "A ferroelectric cell's permittivity is that of one frozen domain. So a dopant or strain that makes it more polar can lower it here, and yet raise it at room temperature, by bringing the Curie point nearer. No such permittivity has a check against measurements.", "A finer k-mesh moved a soft mode's force constant by up to 0.1 eV/Å² in rutile, anatase and SrTiO₃, which is about 3% of a permittivity of 100, and 30% of one of 1,000. Equivalent axes can differ by as much. Four cases were repeated whole on finer meshes, which moved their gaps by under 1%.", "In the first 63 repeats in Quantum ESPRESSO, with other potentials, PBEsol's 1/ε differed by a median 3%. Soft crystals differed more: KTaO₃'s permittivity was about 330 here and 2,500 there, and BaO's 109 and 75.", "A doped cell is one arrangement, and not an average over them. So the arrangement, and the cell's shape, can decide the sign of a change, and of a trend with the share.", "The learned potential slightly favours polar forms. Of the first 135 cells that were searched again from another seed, two ended lower, by 1 and 4 meV per formula unit. "], "doubts": ["Some of these results are doubtful; see the notes after them."], "static_permittivity_along_a_b_c": {"r²SCAN+rVV10": [96.2, 113, 156], "PBEsol": [112, 135, 249], "LDA": [86.1, 102, 143]}, "mean_static_permittivity": {"r²SCAN+rVV10": 122, "PBEsol": 166, "LDA": 111}, "principal_static_permittivities": {"r²SCAN+rVV10": [92.7, 116, 156], "PBEsol": [109, 138, 250], "LDA": [84.3, 104, 143]}, "optical_permittivity_along_a_b_c": {"PBEsol on the r²SCAN+rVV10 structure": [6.79, 6.88, 7.81], "PBEsol": [6.75, 6.83, 7.8], "LDA": [6.88, 6.97, 7.89]}, "along c (the most polarisable axis in PBEsol)": {"static_permittivity's_numerical_range": {"r²SCAN+rVV10": [148, 166], "PBEsol": [225, 282], "LDA": [137, 150]}, "permittivity_between_fields_of_±1_MV_per_cm": {"r²SCAN+rVV10": 139, "PBEsol": 178, "LDA": 132}, "polarisation_gained_in_each_field_uC_per_cm2": {"r²SCAN+rVV10": [11.96, 12.41], "PBEsol": [14.93, 16.38], "LDA": [11.32, 11.89]}, "energy_stored_in_each_field_J_per_cm3": {"r²SCAN+rVV10": [5.62, 5.95], "PBEsol": [6.41, 7.4], "LDA": [5.38, 5.77]}}, "soft_mode_along_a_b_c_per_cm": {"r²SCAN+rVV10": [170, 160, 79], "PBEsol": [67, 77, 61], "LDA": [174, 161, 85]}, "its_share_of_the_ions'_permittivity": {"r²SCAN+rVV10": [0.46, 0.31, 0.35], "PBEsol": [0.1, 0.13, 0.55], "LDA": [0.39, 0.23, 0.21]}, "the_cell's_lowest_and_highest_optical_vibration_per_cm": {"PBEsol": [61, 909]}, "gap_eV": {"r²SCAN+rVV10": 2.35, "PBEsol": 1.99, "LDA": 1.96, "HSE06": 3.54, "dielectric-dependent hybrid": 3.26}, "dielectric-dependent_hybrid's_share_of_exact_exchange": 0.14, "space_group": {"r²SCAN+rVV10": "P1, with a polar distortion", "PBEsol": "P1, with a polar distortion", "LDA": "P1, with a polar distortion"}, "a_b_c_A": {"r²SCAN+rVV10": [4.583, 4.634, 2.944], "PBEsol": [4.593, 4.643, 2.935], "LDA": [4.548, 4.603, 2.914]}, "angles_deg": {"r²SCAN+rVV10": [89.9, 90.1, 90.2], "PBEsol": [90.0, 90.1, 90.2], "LDA": [90.0, 90.1, 90.2]}, "volume_per_formula_unit_A3": {"r²SCAN+rVV10": 31.26, "PBEsol": 31.29, "LDA": 30.49}, "mean_polar_shift_of_Ti_along_a_b_c_A": {"r²SCAN+rVV10": [-0.016, 0.019, -0.004], "PBEsol": [-0.016, 0.018, 0.0], "LDA": [-0.018, 0.018, -0.005]}, "polarisation_of_the_ions'_shifts_by_formal_charges_uC_per_cm2": {"r²SCAN+rVV10": 15.1, "PBEsol": 15.2, "LDA": 15.4}, "what_explains_them_in_r²SCAN+rVV10": {"by_element": {"Ti": {"mean_bond_A": 1.944, "shortest_bond_A": 1.792, "coordination": 5.7, "largest_shift_A": 0.22, "mean_PBEsol_born_charge_along_a_b_c_e": [5.91, 6.05, 7.14]}, "W": {"mean_bond_A": 1.893, "shortest_bond_A": 1.771, "coordination": 5.3, "largest_shift_A": 0.2, "mean_PBEsol_born_charge_along_a_b_c_e": [7.98, 8.39, 6.92]}, "Be": {"mean_bond_A": 1.64, "shortest_bond_A": 1.594, "coordination": 3.8, "largest_shift_A": 1.56, "mean_PBEsol_born_charge_along_a_b_c_e": [2.26, 1.88, 2.71]}, "O": {"largest_shift_A": 0.28, "mean_PBEsol_born_charge_along_a_b_c_e": [-2.91, -2.97, -3.42]}}, "framework's_bonds": {"ideal": 96, "lost": 3, "new": 1}, "valence_edge": {"over_the_mean_potential_at_the_oxygen_cores_eV": 122.73, "elements'_shares": {"O": 0.97}}, "conduction_edge": {"over_the_mean_potential_at_the_oxygen_cores_eV": 125.08, "elements'_shares": {"Ti": 0.95, "O": 0.05}}}, "changes": {"from": "rutile TiO₂, stress-free", "1000 over the mean static permittivity": {"r²SCAN+rVV10": 5.1, "PBEsol": 3.9, "LDA": 4.9, "methods_agree_on_the_sign": "yes"}, "the permittivity between fields of ±1 MV/cm along the most polarisable axis": {"r²SCAN+rVV10": -165.0, "PBEsol": -237.0, "LDA": -140.0, "methods_agree_on_the_sign": "yes"}, "the gap, in eV": {"r²SCAN+rVV10": 0.14, "PBEsol": 0.12, "LDA": 0.12, "HSE06": 0.14, "dielectric-dependent hybrid": 0.26, "methods_agree_on_the_sign": "yes"}}, "r²SCAN+rVV10_structure": {"cell_A": [[4.57, 4.629, 5.886], [4.579, 4.624, -5.889], [-4.586, 4.639, -5.881]], "fractional_positions": {"Ti": "0.1163 0.3850 0.9766; 0.0005 0.0020 0.9990; 0.3793 0.1162 0.0130; 0.1269 0.8709 0.4964; 0.0049 0.4964 0.5043; 0.3739 0.6378 0.4968; 0.6287 0.3832 0.4904; 0.8656 0.1245 0.4904; 0.2386 0.7532 0.9896; 0.6302 0.8593 0.0249; 0.4984 0.5009 0.9983; 0.8759 0.6083 0.0062; 0.7385 0.2476 0.9883; 0.7341 0.7661 0.5037", "W": "0.2669 0.2356 0.4991", "Be": "0.6626 0.9660 0.6929", "O": "0.0991 0.1009 0.4975; 0.2172 0.2743 0.6843; 0.4760 0.0259 0.6922; 0.0291 0.4765 0.3000; 0.0894 0.6032 0.9869; 0.2478 0.2514 0.2826; 0.1489 0.1523 0.9983; 0.3408 0.3497 0.9917; 0.5903 0.1019 0.9863; 0.0306 0.9763 0.8027; 0.2762 0.7223 0.8023; 0.1502 0.6472 0.5030; 0.3327 0.8458 0.4895; 0.5239 0.4745 0.8022; 0.2132 0.7748 0.1909; 0.3996 0.3948 0.5021; 0.5940 0.5994 0.4965; 0.7775 0.2296 0.8013; 0.4679 0.5222 0.1955; 0.6681 0.1421 0.5270; 0.8417 0.3546 0.4874; 0.7170 0.2738 0.1946; 0.9643 0.0237 0.1908; 0.7213 0.7821 0.6998; 0.9645 0.5280 0.6885; 0.5308 0.9692 0.2869; 0.4000 0.8990 0.9954; 0.7809 0.7260 0.3009; 0.6525 0.6466 0.0063; 0.8190 0.8720 0.9514; 0.8942 0.4047 0.9927; 0.9001 0.9023 0.5027"}}, "notes_on_the_results": {"doubts": ["The rutile cell is partly rebuilt, since its framework has 1 bond that the ideal phase lacks.", "In r²SCAN+rVV10, PBEsol and the LDA the cell is polar, so its permittivity may be a frozen ferroelectric's, and far from that at room temperature."]}, "run_times": ["a search with the learned potential PET-MAD, 3 runs (48 atoms): 243 to 339 s each on 16 vCPUs (AMD EPYC).", "a search with the learned potential PET-MAD, 3 runs (48 atoms): 306 to 314 s each on 32 vCPUs (AMD EPYC, Intel Xeon).", "PBEsol relaxation in VASP, 11 runs (48 atoms): 172 to 626 s each on 32 vCPUs (AMD EPYC, Intel Xeon).", "PBEsol forces on displaced atoms in VASP, 35 runs (48 atoms): 1,026 to 4,202 s each on 32 vCPUs (AMD EPYC, Intel Xeon).", "r²SCAN+rVV10 relaxation in VASP, 5 runs (48 atoms): 816 to 1,629 s each on 32 vCPUs (AMD EPYC, Intel Xeon).", "PBEsol permittivity and Born charges by perturbation theory in VASP, 3 runs (48 atoms): 2,552 to 4,481 s each on 32 vCPUs (AMD EPYC, Intel Xeon).", "r²SCAN+rVV10 forces on displaced atoms in VASP, 23 runs (48 atoms): 713 to 1,693 s each on 32 vCPUs (AMD EPYC, Intel Xeon).", "r²SCAN+rVV10 relaxation under constant forces in VASP, 4 runs (48 atoms): 1,738 to 2,366 s each on 32 vCPUs (AMD EPYC).", "r²SCAN+rVV10 levels on a fine mesh in VASP (48 atoms): 1,070 s on 32 vCPUs (Intel Xeon).", "PBEsol relaxation under constant forces in VASP, 2 runs (48 atoms): 888 to 1,316 s each on 32 vCPUs (AMD EPYC).", "PBEsol levels on a fine mesh in VASP, 4 runs (48 atoms): 522 to 923 s each on 32 vCPUs (AMD EPYC, Intel Xeon).", "LDA relaxation in VASP, 3 runs (48 atoms): 326 to 977 s each on 32 vCPUs (AMD EPYC, Intel Xeon).", "LDA forces on displaced atoms in VASP, 12 runs (48 atoms): 337 to 2,035 s each on 32 vCPUs (AMD EPYC, Intel Xeon).", "LDA permittivity and Born charges by perturbation theory in VASP (48 atoms): 3,249 s on 32 vCPUs (Intel Xeon).", "LDA relaxation under constant forces in VASP, 2 runs (48 atoms): 574 to 669 s each on 32 vCPUs (AMD EPYC, Intel Xeon).", "LDA levels on a fine mesh in VASP (48 atoms): 592 s on 32 vCPUs (Intel Xeon).", "HSE06 single point in VASP, 3 runs (48 atoms): 2,085 to 2,523 s each on 32 vCPUs (AMD EPYC, Intel Xeon).", "dielectric-dependent hybrid single point in VASP (48 atoms): 1,774 s on 32 vCPUs (AMD EPYC)."]}